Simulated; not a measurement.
{"formula": "SiC", "space_group": "F-43m", "property": "point defect", "of": {"defect": "Hf on Si's site"}, "method": {"name": "HSE06 supercell at one k-point, with the atoms relaxed from where r²SCAN left them after a search in PBEsol, and corrected for its size, with r²SCAN's changes of energy in a larger supercell of 144 atoms", "program": "VASP 6.6.1, with our DFT code for the band gap and the permittivities, and pydefect 0.10.1 for the correction", "known_error": "Twelve levels of V to Ni in five semiconductors, none an oxide or halide, lay 0.2 eV too near the valence band on average and up to 0.75; those tests had no larger supercell, no relaxation in the hybrid and no 4d or 5d guest. This method failed a later check on impurities of many sorts, though it would have passed without the cases in Ge. It missed 11 of 52 measured levels, and we allowed at most a fifth. With each missed one put at a band edge, it was off by 17% of the gap on average, and a guess of mid-gap by 24%. That leaves out 54 more, which it hadn't settled or hadn't been run for. Of the 33 in hosts other than Ge it missed 2, and was off by 9%, against that guess's 24%."}, "notes": ["Where Hf has a partly filled d or f shell, its levels are less sure, since its starting structures and spins come from semilocal functionals, and a hybrid too can misplace such a shell.", "An electron that might trap itself beside it wasn't sought. Only the nearest neighbours are listed, so longer bonds may be left out.", "Spin–orbit coupling is left out, though it is strong in the 5d shell of Hf, so any level or spin that involves that shell is less sure.", "The remaining notes are on the crystal's structure and ground state.", "The gap in r²SCAN is typically 20 to 30% too narrow, by our tests."], "values": {"host_band_gap_eV": 2.23, "stable_charges": [0], "transition_levels": []}, "structure": {"cell": {"a": 4.356}, "sites": [["Si", "4a", 0, 0, 0], ["C", "4c", 0.25, 0.25, 0.25]], "relaxed_in": "r²SCAN", "starting_structure": "a measured one from the Crystallography Open Database"}, "ground_state": {"method": "r²SCAN", "program": "our DFT code", "energy_above_hull_meV_per_atom": 0, "magnetic_order": "none"}, "notes_on_the_results": {"notes": ["Charges from +2 to −2 were calculated, in a supercell of 72 atoms whose images lie 9.7 Å apart. There, at one mean-value k-point, away from Γ, VASP relaxed 14 defect structures with PBEsol, and then, with r²SCAN, the best at each charge that the defect held. A relaxation stops, often at its first step in the second functional, once it is predicted to gain under 4 meV more in the first or 8 meV in the second, and that gain is counted. One that runs out of steps may have up to 50 meV left. The size correction (after Kumagai and Oba) uses a static permittivity of 9.8.", "VASP then relaxed the perfect cell and one of the defect's structures in HSE06, on the same lattice. The perfect cell's atoms hardly moved. The valence-band top is the perfect cell's highest level, moved by r²SCAN's step from its k-point to the true top, and the gap of 2.2 eV is HSE06's by our DFT code.", "With r²SCAN, VASP also relaxed the states that are stable or nearly so in a larger supercell, of 144 atoms whose images lie 12.7 Å apart, and corrected them likewise. That changed their energies by +0.02 eV at 0. HSE06 wasn't run in that cell, and its energies at those charges are given the same changes.", "The defect is neutral at every Fermi level, with no level found in the gap. No positive state was found to be stable in the gap. No negative state was found to be stable in the gap.", "Counting from the valence-band top, the study from r²SCAN's energies, in the same gap, has no level in the gap.", "At a charge of 0, it has 4 C at 2.09 Å, where Si had 4 C at 1.89 Å.", "The defect's own relaxation in HSE06 gained 0.00 eV at 0.", "The functionals r²SCAN, HSE06 and DD-RSH-CAM agree that this defect stays neutral, with no donor or acceptor level. These results aren't independent: each hybrid starts from r²SCAN's structures and spins and tries no other charge, and r²SCAN takes HSE06's band edges.", "Across a series of dopants on Si's site in this crystal, r²SCAN, HSE06 and DD-RSH-CAM mostly agree on the trend of the levels that all three give as values. Among 16 dopants, 63 pairs of those levels have the same charges and lie at least 5% of the gap apart in some functional, and all three put 58 of these pairs in the same order. That leaves out any level that one of them doesn't settle, on which they may agree less. On whether a dopant can turn positive, negative, both or neither anywhere in the gap, they agree for 14 of the 20 whose stable charges all three give."]}, "run_times": {"this_property": ["Our DFT code, r²SCAN single point (2 atoms, 432 k-points): 3 s on 4 vCPUs (AMD EPYC).", "Our DFT code, HSE06 single point with band energies (2 atoms, 432 k-points, bands at 1 k-point): 4 s on 16 vCPUs (AMD EPYC).", "Our DFT code, r²SCAN single point with band energies (2 atoms, 10×10×10 k-mesh, bands at 4 k-points): 3 s on 4 vCPUs (AMD EPYC).", "Our DFT code, r²SCAN DFPT Γ-point phonons, permittivity and Born charges with their ground state (2 atoms, 432 k-points, further k-points of its own for the field's response): 5 s on 4 vCPUs (AMD EPYC).", "pydefect, finite-size charge corrections, 13 runs: 2 s each on 4 vCPUs, summing to 26 s.", "Its runs, timed or not, include those on the perfect crystal, and the semilocal search for the defect's structures."]}}